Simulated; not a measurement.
{"series": "Hf0.5Zr0.5O2 with 2 X on cation sites and 2 P on cation sites, in a cell of 32 formula units, stress-free", "what_changes": "the element X", "about": "These values are gathered from the members' own records, and the series may have further members that aren't given here. A pair of members is compared in the methods that have both. The methods disagree on it if two put it in opposite orders, each by more than any stated margin, and it's otherwise too close to tell if one is within that margin. Signs are counted likewise. A percentage is null where the mean size is within the margin. Agreement between methods doesn't show that they're right.", "quantities": [{"quantity": "the monoclinic (P2₁/c) phase's energy over the polar phase's, in meV per formula unit"}, {"quantity": "the tetragonal (P4₂/nmc) phase's energy over the polar phase's, in meV per formula unit"}, {"quantity": "the polar phase's gap, in eV", "methods_and_checks": ["DFT, from structures that the learned potential PET-MAD proposed. Each semilocal functional has its own relaxations, and any other method is a single point on those of r²SCAN+rVV10. The gap counts a defect's level. The nearest checks against measurements follow. The HSE06 gap, against a film of Hf0.5Zr0.5O2: 6% too high on 1 value (mark 10%). This met our marks."], "agreement": {"margin": 0.03, "all methods": {"on_each_pair's_order": {"agree": 5, "disagree": 0, "too_close_to_tell": 5}}, "PBEsol against r²SCAN+rVV10": {"on_each_pair's_order": {"agree": 5, "disagree": 0, "too_close_to_tell": 5}, "mean_difference": -0.512, "mean_absolute_difference_as_percent_of_the_mean_size": 12.0}, "LDA against r²SCAN+rVV10": {"on_each_pair's_order": {"agree": 7, "disagree": 0, "too_close_to_tell": 3}, "mean_difference": -0.514, "mean_absolute_difference_as_percent_of_the_mean_size": 12.0}, "HSE06 against r²SCAN+rVV10": {"on_each_pair's_order": {"agree": 7, "disagree": 0, "too_close_to_tell": 3}, "mean_difference": 1.15, "mean_absolute_difference_as_percent_of_the_mean_size": 26.9}, "r²SCAN against r²SCAN+rVV10": {"on_each_pair's_order": {"agree": 4, "disagree": 0, "too_close_to_tell": 2}, "mean_difference": -0.01, "mean_absolute_difference_as_percent_of_the_mean_size": 0.2}}}, {"quantity": "the barrier on the lowest free path found, in meV per formula unit"}]}